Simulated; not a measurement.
{"material": "amorphous Sb₄₂Ge₂₅Te₃₃", "family": "selector and phase-change alloys", "design": {"base": "Sb", "second": "Te", "second_percent": 33, "third": "Ge", "third_percent": 25, "fourth": null, "fourth_percent": 0}, "nominal_atomic_percent": {"Ge": 25.0, "Sb": 42.0, "Te": 33.0}, "method": "One cell of this glass, which learned potentials quenched from the melt and DFT then relaxed. One cell's values scatter about the glass's. The melts were cooled under a load, which was chosen to bring six trial glasses near their measured densities. So fast a quench leaves more disorder than a real glass has, and the composition may really crystallise or unmix. The cells were relaxed in r²SCAN+rVV10 at one k-point, without spin, first by VASP and then more tightly by our DFT code, which moved this cell's atoms by up to 0.12 Å. The density, the neighbours, the spectrum and HSE06's levels are our DFT code's, of the cells as it left them. The moduli, the formation energy and any dielectric constant are VASP's, of the cells as VASP had left them. A cell counts as relaxed if no force is over 0.15 eV/Å. A learned potential proposes how the ions follow a strain or a field, and directions in which it slides are pinned. That can leave one cell's modulus a fifth too high. The moduli are Voigt's averages, an upper bound. Neighbours are counted within 0.4 Å of the sum of their covalent radii but not across four-membered rings, and their means are over the atoms. The mean bond length averages each kind of bond's median. The formation energy is from the elements' crystals and molecules, whose runs had their own cutoff and k-meshes, with no correction. The electrons' responses are plain r²SCAN's. The spectrum is our DFT code's, of independent electrons on a 2×2×2 mesh, with the empty bands raised by HSE06's shift. Tauc's line is fitted where α is 100,000 to 400,000 per cm. The index is at 1550 nm, from that spectrum alone. The index leaves out the defects' absorption, below the Tauc gap or under 0.25 eV in r²SCAN. A nearly gapless cell's index can be a fifth from the others'. In plain r²SCAN this cell's gap is 0.27 eV at Γ, but 0.06 eV on the spectrum's mesh, so a gap at Γ overstates its band gap.", "check_against_measurements": {"summary": "Against measurements on chalcogenide films and glasses, this method's mean error, and its root-mean-square error in a change, were: density 3% low and 4% (32 cases, and 1 with no value); Young's modulus 14% low and 20% (32 cases); index 7% high and 11% (18 cases); dielectric constant κ 4% high and 24% (8 cases, and 2 with no value); Tauc gap 22% low and 29% (27 cases). Over amorphous materials of all sorts, they were 1% high and 2% for 50 bond lengths, and 1% high and 13% for 53 coordination numbers. Between like materials the Tauc gap did no better than predicting no change. There were too few cases to judge dielectric constant κ. No formation energy or thermal conductivity was compared. The check didn't have our DFT code's relaxation, spectra and levels, so the errors with those are untested.", "properties": {"density": {"bar": "met", "least_change_taken_as_resolved": "10%"}, "Young's modulus": {"bar": "missed, with an error in a change of 20%, against a bar of 13% and 44% for predicting no change", "least_change_taken_as_resolved": "22%"}, "refractive index": {"bar": "missed, with an error in a change of 11%, against a bar of 3.5% and 22% for predicting no change", "least_change_taken_as_resolved": "13%"}, "mean bond length": {"bar": "missed, with an error in a change of 2.7% among films, against a bar of 2% and 22% for predicting no change", "least_change_taken_as_resolved": "4%"}, "mean coordination number": {"bar": "missed, with an error in a change of 13% (15% among films), against a bar of 10% and 69% for predicting no change", "least_change_taken_as_resolved": "17%"}}, "failed": {"Tauc gap, between like materials": "an error in a change of 29%, against a bar of 9% and 24% for predicting no change"}}, "atoms_in_the_cell": {"Ge": 25, "Sb": 42, "Te": 33}, "density_g_per_cm3": 5.882, "youngs_modulus_gpa": null, "mean_coordination": 3.0, "mean_bond_length_angstrom": 2.77, "formation_energy_ev_per_atom": 0.086, "refractive_index": 5.679, "bulk_modulus_gpa": null, "shear_modulus_gpa": null, "hse06_gap_between_levels_at_gamma_ev": 0.367, "failures": ["It gave no response to a field. As VASP had left it, its gap in r²SCAN is under 0.25 eV, which is too narrow for a finite field."], "structure_from_the_learned_potential": {"cubic_cell_side_angstrom": 14.576, "positions_angstrom": {"Ge": [[4.249, 9.353, 1.088], [2.261, 9.133, 8.872], [5.498, 4.096, 9.001], [14.041, 4.705, 13.854], [2.672, 1.178, 2.705], [4.682, 1.296, 6.5], [13.043, 6.349, 0.811], [11.13, 7.366, 14.171], [11.827, 10.493, 2.01], [9.006, 7.804, 7.118], [13.014, 2.729, 12.841], [5.341, 7.836, 8.463], [1.857, 5.083, 13.807], [7.235, 1.52, 6.459], [12.525, 12.372, 9.592], [9.641, 11.153, 13.444], [4.577, 13.23, 0.853], [9.165, 14.443, 6.619], [6.44, 10.307, 0.523], [7.586, 8.451, 9.182], [0.243, 12.125, 8.908], [7.473, 11.294, 2.5], [11.211, 13.109, 7.652], [1.981, 13.747, 4.146], [4.996, 5.746, 7.292]], "Sb": [[12.014, 0.901, 14.536], [9.463, 11.095, 8.135], [2.562, 11.404, 0.499], [7.492, 3.034, 12.291], [12.53, 1.746, 4.063], [9.147, 4.517, 3.929], [10.769, 2.862, 1.784], [13.816, 3.646, 9.136], [12.764, 8.536, 7.846], [12.418, 12.259, 5.42], [5.577, 5.146, 11.472], [12.22, 5.975, 3.335], [1.579, 7.556, 12.865], [3.469, 5.171, 1.362], [12.609, 4.972, 6.826], [10.537, 1.143, 10.256], [1.298, 0.221, 13.963], [5.045, 12.077, 9.197], [0.374, 1.404, 11.486], [7.253, 6.052, 5.815], [3.749, 8.9, 3.665], [1.808, 6.824, 3.115], [1.685, 3.138, 6.684], [1.352, 11.29, 3.124], [11.479, 3.771, 10.955], [14.297, 12.274, 13.76], [3.937, 1.144, 0.243], [3.123, 13.274, 10.998], [6.894, 14.241, 9.42], [8.165, 5.856, 1.471], [3.678, 2.89, 4.542], [8.461, 1.109, 1.447], [10.935, 2.698, 6.245], [1.67, 14.346, 8.646], [12.613, 14.061, 11.62], [12.491, 1.169, 8.153], [2.497, 5.877, 6.335], [6.761, 10.429, 10.908], [3.626, 2.27, 8.762], [10.963, 9.338, 5.731], [6.308, 7.483, 3.483], [8.867, 12.444, 10.655]], "Te": [[3.565, 13.42, 6.37], [10.072, 7.929, 2.128], [0.427, 8.205, 0.908], [10.292, 14.034, 4.245], [13.484, 8.238, 4.462], [10.696, 6.304, 8.553], [7.12, 2.58, 3.985], [5.705, 0.902, 11.743], [2.822, 3.57, 11.982], [4.135, 8.209, 10.757], [9.716, 12.206, 1.407], [7.455, 9.788, 4.618], [14.393, 4.027, 4.065], [11.828, 9.922, 10.19], [8.065, 8.897, 13.697], [13.607, 12.705, 2.023], [5.871, 13.254, 3.166], [4.115, 9.465, 6.879], [7.905, 3.386, 8.223], [9.477, 0.486, 13.379], [1.266, 6.588, 8.714], [0.284, 10.536, 6.869], [8.102, 6.45, 10.81], [14.462, 14.524, 5.641], [6.644, 3.094, 0.44], [10.117, 4.672, 14.163], [1.269, 11.082, 11.122], [13.616, 6.489, 11.918], [7.452, 12.414, 6.567], [0.445, 2.038, 1.496], [4.672, 7.157, 14.313], [12.136, 10.049, 13.892], [6.276, 12.437, 13.634]]}}, "structure_relaxed_by_dft": {"cubic_cell_side_angstrom": 14.651, "positions_angstrom": {"Ge": [[4.182, 9.391, 1.037], [2.411, 9.235, 9.005], [5.554, 4.072, 8.998], [14.001, 4.735, 13.944], [2.612, 1.324, 2.764], [4.652, 1.352, 6.441], [13.056, 6.331, 0.913], [11.118, 7.377, 14.382], [11.805, 10.532, 2.036], [9.063, 8.161, 7.175], [13.066, 2.695, 12.952], [5.417, 7.896, 8.572], [1.769, 5.075, 13.875], [7.186, 1.455, 6.268], [12.638, 12.338, 9.532], [9.609, 11.155, 13.505], [4.603, 13.297, 0.864], [9.284, 14.633, 6.667], [6.417, 10.286, 0.491], [7.674, 8.507, 9.316], [0.335, 12.208, 9.01], [7.446, 11.242, 2.502], [11.434, 13.096, 7.524], [1.977, 13.954, 4.122], [4.997, 5.794, 7.391]], "Sb": [[12.039, 0.946, 0.101], [9.551, 11.199, 8.078], [2.602, 11.538, 0.373], [7.559, 2.94, 12.152], [12.552, 1.533, 4.192], [8.94, 4.607, 3.986], [10.726, 2.973, 1.749], [13.751, 3.62, 9.391], [12.921, 8.548, 7.898], [12.854, 11.964, 5.53], [5.708, 5.13, 11.477], [12.441, 5.885, 3.506], [1.476, 7.569, 12.926], [3.469, 5.11, 1.307], [12.738, 4.912, 6.939], [10.52, 0.97, 10.367], [1.26, 0.209, 14.106], [4.965, 12.117, 9.18], [0.562, 1.577, 11.61], [7.265, 6.171, 5.957], [3.714, 8.988, 3.628], [1.885, 6.799, 3.075], [1.677, 3.314, 6.825], [1.277, 11.553, 2.969], [11.42, 3.63, 11.098], [14.144, 12.418, 13.72], [3.869, 1.152, 0.34], [3.186, 13.215, 11.2], [6.892, 14.269, 9.316], [8.064, 6.04, 1.508], [3.549, 3.045, 4.624], [8.45, 1.15, 1.411], [11.068, 2.63, 6.388], [1.661, 14.539, 9.064], [12.82, 14.129, 11.482], [12.634, 1.108, 8.335], [2.495, 6.045, 6.489], [6.71, 10.531, 10.936], [3.666, 2.264, 8.76], [11.399, 9.418, 5.583], [6.218, 7.522, 3.616], [8.885, 12.513, 10.539]], "Te": [[3.53, 13.566, 6.277], [10.113, 7.939, 2.238], [0.408, 8.169, 0.946], [10.39, 14.199, 4.244], [13.782, 8.208, 4.449], [10.833, 6.45, 8.499], [6.961, 2.642, 3.832], [5.862, 0.715, 11.748], [2.737, 3.565, 12.021], [4.245, 8.353, 10.904], [9.686, 12.193, 1.421], [7.538, 9.771, 4.65], [14.598, 4.029, 4.015], [11.9, 9.929, 10.226], [8.047, 8.861, 13.746], [13.555, 12.864, 1.954], [5.839, 13.226, 3.184], [4.226, 9.48, 6.903], [7.899, 3.363, 8.053], [9.615, 0.342, 13.452], [1.341, 6.721, 8.939], [0.534, 10.659, 6.91], [8.173, 6.419, 10.862], [14.64, 0.183, 5.706], [6.708, 3.103, 0.214], [9.982, 4.757, 14.286], [1.283, 11.022, 11.193], [13.634, 6.521, 11.982], [7.607, 12.528, 6.463], [0.404, 2.2, 1.473], [4.708, 7.099, 14.442], [12.148, 10.069, 13.982], [6.319, 12.465, 13.717]]}}, "structure_as_vasp_had_left_it": {"cubic_cell_side_angstrom": 14.66, "positions_angstrom": {"Ge": [[4.192, 9.379, 1.069], [2.352, 9.206, 9.004], [5.578, 4.084, 9.014], [14.014, 4.743, 13.937], [2.593, 1.308, 2.775], [4.671, 1.346, 6.481], [13.062, 6.362, 0.875], [11.146, 7.426, 14.325], [11.835, 10.589, 2.033], [9.056, 8.138, 7.164], [13.075, 2.705, 12.934], [5.41, 7.91, 8.552], [1.775, 5.082, 13.877], [7.218, 1.444, 6.31], [12.684, 12.355, 9.559], [9.619, 11.141, 13.506], [4.581, 13.305, 0.888], [9.319, 14.597, 6.672], [6.426, 10.29, 0.524], [7.662, 8.545, 9.308], [0.367, 12.209, 9.007], [7.459, 11.269, 2.528], [11.409, 13.068, 7.584], [1.978, 13.937, 4.144], [5.04, 5.793, 7.374]], "Sb": [[12.048, 0.924, 0.059], [9.548, 11.166, 8.181], [2.595, 11.52, 0.412], [7.592, 2.98, 12.19], [12.562, 1.53, 4.162], [9.033, 4.595, 3.981], [10.733, 2.918, 1.76], [13.748, 3.594, 9.321], [12.928, 8.529, 7.878], [12.763, 12.023, 5.512], [5.713, 5.163, 11.497], [12.366, 5.96, 3.455], [1.499, 7.584, 12.927], [3.468, 5.101, 1.315], [12.702, 4.904, 6.875], [10.502, 0.999, 10.365], [1.233, 0.294, 14.111], [4.98, 12.144, 9.205], [0.562, 1.601, 11.565], [7.314, 6.149, 5.928], [3.716, 8.961, 3.665], [1.867, 6.788, 3.087], [1.709, 3.277, 6.784], [1.271, 11.527, 3.01], [11.432, 3.661, 11.073], [14.244, 12.473, 13.715], [3.863, 1.159, 0.356], [3.201, 13.282, 11.205], [6.924, 14.289, 9.361], [8.115, 6.012, 1.487], [3.614, 3.009, 4.6], [8.43, 1.123, 1.403], [11.008, 2.62, 6.328], [1.694, 14.55, 9.018], [12.828, 14.174, 11.483], [12.572, 1.097, 8.297], [2.535, 6.006, 6.442], [6.685, 10.531, 10.978], [3.663, 2.288, 8.795], [11.348, 9.409, 5.6], [6.249, 7.522, 3.598], [8.88, 12.509, 10.637]], "Te": [[3.528, 13.568, 6.319], [10.132, 7.979, 2.193], [0.421, 8.189, 0.941], [10.439, 14.112, 4.258], [13.753, 8.254, 4.414], [10.793, 6.417, 8.488], [7.02, 2.63, 3.863], [5.882, 0.745, 11.786], [2.755, 3.588, 12.012], [4.234, 8.298, 10.89], [9.69, 12.221, 1.397], [7.513, 9.792, 4.686], [14.521, 4.033, 4.074], [11.939, 9.93, 10.225], [8.034, 8.851, 13.759], [13.601, 12.905, 1.954], [5.827, 13.245, 3.21], [4.166, 9.508, 6.935], [7.934, 3.361, 8.085], [9.597, 0.347, 13.445], [1.336, 6.668, 8.88], [0.464, 10.63, 6.916], [8.184, 6.463, 10.874], [14.624, 0.143, 5.712], [6.716, 3.13, 0.243], [10.053, 4.745, 14.303], [1.307, 11.073, 11.237], [13.662, 6.529, 11.963], [7.619, 12.506, 6.532], [0.382, 2.261, 1.514], [4.707, 7.097, 14.455], [12.18, 10.107, 13.995], [6.303, 12.476, 13.752]]}}, "notes_on_the_results": {"why_null": "Values of youngs_modulus_gpa, bulk_modulus_gpa and shear_modulus_gpa that aren't known to be sound are left out."}, "run_times": ["melt and quench on a learned NEP in LAMMPS, and an anneal on PET-MAD-S 1.6, 6 runs (100 atoms): 655 to 1,111 s each on 4 vCPUs (AMD EPYC, Intel Xeon).", "r²SCAN+rVV10 relaxation in our DFT code, 6 runs (100 atoms): 73 to 144 s each on 8 vCPUs (AMD EPYC).", "r²SCAN optical spectrum and HSE06 levels in our DFT code, 6 runs (100 atoms): 127 to 193 s each on 16 vCPUs (AMD EPYC, Intel Xeon)."]}